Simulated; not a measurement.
{"formula": "V6Mo", "space_group": "R-3", "property": "orbital make-up of the electronic states", "method": {"name": "r²SCAN, with Löwdin's projections of the states", "program": "our DFT code", "known_error": "In our tests on 61 crystals, our DFT code and VASP agreed within 0.05 eV on a centre and 1 point on a share nine times in ten, but another choice of orbitals often changes a share by 10 to 60% of itself, and typically moves a centre by 0.1 eV, or by 0.3 for an early metal's d and 0.7 for a metal's p."}, "notes": ["Our DFT code projects the states on free atoms' orbitals, made orthogonal by Löwdin's method, and our own script averages over energy, so counts and shares are approximate.", "A shell's centre is the mean energy of the middle 80% of its filled states, over all its element's atoms, and its marks are the means around their 10% and 90% points. Its count includes its share of the bonds, so a formally empty shell has one too.", "Energies are from the Fermi level, and states are counted down to −17 eV. A shell may have gaps between its marks, so its centre is a mean and needn't be a level. Weight in a distant band can pull a mark far out, and the centre too.", "Densities of states are of both spins, and are converged to about 5%, except beside narrow peaks and in dips. Those at the Fermi level are averaged over about 0.1 eV, so beside a steep edge they take in its tail.", "The rest of the states lies in shells that aren't named, such as most elements' outer s, or in no orbital, as between the atoms. Most metals' empty p shells aren't projected on, so their neighbours' counts and shares take in part of that weight."], "caution": "The crystal's structure or ground state is in some doubt; see the notes after the results.", "structure": {"cell": {"a": 11.189, "c": 2.629}, "sites": [["V", "18f", 0.049, 0.2414, 0.6763], ["Mo", "3a", 0, 0, 0]], "relaxed_in": "r²SCAN", "starting_structure": "a calculated one from the Alexandria database"}, "values": {"filled_shells": {"V 3d": {"electrons_per_atom": 4.0, "centre_eV": -1.37, "lower_mark_eV": -3.0, "upper_mark_eV": -0.3}, "Mo 4d": {"electrons_per_atom": 5.5, "centre_eV": -2.3, "lower_mark_eV": -3.8, "upper_mark_eV": -0.7}}, "states_at_the_fermi_level_per_eV_per_atom": 1.34, "mean_states_per_eV_per_atom_in_ranges_from_the_fermi_level": {"−1.5 to 0 eV": 1.65, "−0.3 to 0 eV": 1.58, "0 to 0.3 eV": 1.24, "0 to 1.5 eV": 0.7}, "shares_at_the_fermi_level_percent": {"V 3d": 82, "Mo 4d": 5, "the rest": 13}, "states_at_the_fermi_level_per_eV_per_atom_of_its_element": {"V 3d": 1.28, "Mo 4d": 0.46}}, "ground_state": {"method": "r²SCAN", "program": "our DFT code", "energy_above_hull_meV_per_atom": 16, "magnetic_order": "none"}, "notes_on_the_results": {"notes": ["Within 1.5 eV of the Fermi level the density of states, per eV and atom and averaged over about 0.1 eV, is highest (1.87) at −0.40 eV. It stays above half of that from −1.83 to +0.33 eV. Within 1.5 eV of the Fermi level it is lowest (0.46) at +0.75 eV.", "The remaining notes are on the crystal's structure and ground state.", "Another structure of this formula, one built by analogy with a form of V₃W₃Mo, in space group C2/m, lies 8 meV per atom below the crystal."]}, "run_times": {"this_property": ["Our DFT code, r²SCAN single point with density of states (7 atoms, 14×14×14 k-mesh, 26×26×26 k-mesh for the density of states): 68 s on 16 vCPUs (AMD EPYC)."]}}